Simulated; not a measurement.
{"formula": "Pu3Co", "space_group": "Cmcm", "property": "altermagnetism and spin splitting", "method": {"name": "r²SCAN", "program": "dft", "known_error": "Its classing of a given order agreed with a second analysis for all 137 antiferromagnets in our tests, so it is as sure as the calculated order and structure."}, "notes": ["These values belong to the calculated collinear order, which may well not be the real one, and another order would have others.", "The values leave out spin–orbit coupling.", "The remaining notes are on the crystal's structure and ground state.", "A partly filled 5f shell has several states in r²SCAN, and a calculation can end in one that is up to 0.1 eV per atom above the lowest, with another gap and another ranking of the magnetic orders. In our tests, r²SCAN's volumes for metals with moments on plutonium ran from 6% too small to 10% too large.", "The moments on plutonium are the spins alone, without the orbital moment, which opposes the spin and is usually as large or larger. The real moments on plutonium, and their order, may be quite different, and in many such metals they vanish. With five 5f electrons plutonium's real moment is about 1 μB at most, and with six it is zero, so a larger spin here doesn't mean a larger real moment.", "DFT can miss strong correlation in the 5f bands of plutonium, so the real states at the Fermi level may be quite different.", "r²SCAN can give a metal moments that are too large, or that the real one lacks, and can choose the wrong order."], "caution": "The crystal's structure or ground state is in some doubt; see the notes after the results.", "structure": {"cell": {"a": 3.496, "b": 11.691, "c": 9.204}, "sites": [["Pu", "4c", 0, 0.0761, 0.25], ["Pu", "8f", 0, 0.3636, 0.0603], ["Co", "4c", 0, 0.7684, 0.25]], "relaxed_in": "r²SCAN", "starting_structure": "a measured one from the Crystallography Open Database"}, "values": {"is_altermagnet": false, "largest_spin_moment_within_a_sphere_μB": 4.96, "best_other_order_less_best_altermagnet_meV_per_magnetic_atom": -57}, "ground_state": {"method": "r²SCAN", "program": "dft", "energy_above_hull_meV_per_atom": 0, "magnetic_order": "antiferromagnetic"}, "notes_on_the_results": {"notes": ["In the calculated order, spins are opposed in all of the Co–Pu2 pairs at 2.71 Å and in all of the Co–Pu1 pairs at 2.85 Å. An element's sites are numbered as they come in the structure. The real crystal's pattern can be another.", "It isn't an altermagnet, since a translation takes one spin's atoms to the other's, which makes the two spins' bands the same at every k-point. Of the orders that were searched, the best altermagnet lies 57 meV per Pu or Co atom higher. That compares the best order of each sort on the structure and k-points of the search's rougher runs, and so leaves out what each gains by relaxing.", "The remaining notes are on the crystal's structure and ground state.", "Its volume ends 7% larger and its cell's b ends 7% longer than in the measured structure from which it began, which is beyond the usual error."]}}